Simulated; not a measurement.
{"formula": "BaGeS2", "space_group": "Pmc2_1", "property": "band gap", "method": {"name": "HSE06, without phonons or spin–orbit coupling, but for the values that name the coupling", "program": "dft", "known_error": "In our tests on 150 semiconductors to which it gave 1 to 4 eV, HSE06 missed the measured gap by 0.3 eV on average, and was up to about 1 eV too narrow in ionic ones."}, "notes": ["HSE06's band edges were sought on its k-mesh, at points where the ground state's bands lie at or near their edges, and where its own levels pointed to a narrower gap. So a place that symmetry doesn't fix is usually taken from those bands, and is only rough.", "Coordinates of k are in the reciprocal axes of the conventional cell."], "structure": {"cell": {"a": 4.142, "b": 4.409, "c": 11.375}, "sites": [["Ba", "2a", 0, 0.1956, 0], ["Ge", "2b", 0.5, 0.3881, 0.2334], ["S", "2a", 0, 0.2873, 0.7174], ["S", "2b", 0.5, 0.3089, 0.4294]], "relaxed_in": "r²SCAN+rVV10", "starting_structure": "a calculated one from the Open Quantum Materials Database"}, "values": {"band_gap_eV": 1.55, "gap_type": "indirect", "valence_top_at": "near k = (0.11, 0.5, 0)", "conduction_bottom_at": "zone-boundary point k = (0, 0.5, 0)", "least_direct_gap_eV": 1.65, "least_direct_gap_at": "zone-boundary point k = (0, 0.5, 0)", "band_gap_with_spin_orbit_eV": 1.54}, "ground_state": {"method": "r²SCAN+rVV10", "program": "dft", "energy_above_hull_meV_per_atom": 119, "band_gap_eV": 1.2, "magnetic_order": "none"}, "notes_on_the_results": {"notes": ["At their nearest, the two edges' k-points lie 0.17 Å⁻¹ apart.", "The gap with spin–orbit coupling is HSE06's, less the 0.01 eV that the coupling takes from the gap in r²SCAN on this structure.", "The remaining notes are on the crystal's structure and ground state.", "Another structure of this formula, one built by analogy with a form of BaSnS₂, in space group P2_1/c, lies 18 meV per atom below the crystal."]}, "run_times": {"this_property": ["HSE06 single point with band energies (8 atoms, 72 k-points, bands at 4 k-points): 15 s on 16 vCPUs (AMD EPYC).", "r²SCAN single point, 2 runs (8 atoms): 12 s (50 k-points) and 16 s (196 k-points) on 4 vCPUs.", "r²SCAN single point with band energies, 2 runs (8 atoms, 50 k-points): 13 s (bands at 35 k-points) and 20 s (bands at 92 k-points) on 4 vCPUs (AMD EPYC).", "r²SCAN+SOC single point with band energies (8 atoms, 50 k-points, with a search for the band edges over many further k-points): 27 s on 16 vCPUs (AMD EPYC).", "Together these used 15 vCPU-minutes.", "Of these, the runs added for a study of the band edges with spin–orbit coupling (methods run: r²SCAN, r²SCAN+SOC) used 11 vCPU-minutes.", "A calculation may also rest on runs that weren't added for it."]}}